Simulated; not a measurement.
{"formula": "Rb3BAsP", "space_group": "Cc", "property": "refractive index and optical absorption", "method": {"name": "r²SCAN+rVV10 by independent particles, moved to HSE06's gap, without excitons, local fields, phonons or spin–orbit coupling", "program": "dft", "known_error": "In our tests on 54 crystals with direct gaps over 1.2 eV, it missed the refractive index measured below the gap by 3% on average, while Abbe numbers were about a quarter too high, and absorption near the edge was often only half the measured."}, "notes": ["Local fields, which are strong in a molecule or a molecular ion, would lower the index most along its bonds, and can halve the birefringence.", "The onsets share the error of HSE06's gap. In our tests on 150 semiconductors to which it gave 1 to 4 eV, HSE06 missed the measured gap by 0.3 eV on average, and was up to about 1 eV too narrow in ionic ones.", "Coordinates of k are in the reciprocal axes of the conventional cell.", "The remaining notes are on the crystal's structure and ground state.", "The gap in r²SCAN+rVV10 is typically 20 to 30% too narrow, by our tests."], "structure": {"cell": {"a": 9.588, "b": 9.258, "c": 9.513, "beta": 111.01}, "sites": [["Rb", "4a", 0, 0.0511, 0], ["Rb", "4a", 0.0873, 0.4477, 0.033], ["Rb", "4a", 0.2934, 0.1527, 0.7688], ["B", "4a", 0.2994, 0.217, 0.2625], ["As", "4a", 0.1719, 0.2195, 0.3729], ["P", "4a", 0.4201, 0.2208, 0.1598]], "relaxed_in": "r²SCAN+rVV10", "starting_structure": "a guess, made by putting other elements into another crystal's structure, and relaxing or resizing it with learned potentials"}, "values": {"refractive_index_at_long_wavelengths": 2.16, "electronic_permittivity": 4.67, "refractive_index_at_589_nm": 2.42, "refractive_index_at_589_nm_by_polarisation": {"at 51° from c": 2.06, "along b": 2.06, "at 30° from a": 3.02}, "birefringence_at_long_wavelengths": 0.599, "birefringence_at_589_nm": 0.962, "abbe_number": null, "onset_of_direct_absorption_at_1_per_μm_eV": 2.65, "onset_above_band_gap_eV": 0.38, "onset_of_direct_absorption_at_10_per_μm_eV": 2.8, "direct_absorption_at_589_nm_per_μm": 0, "efficiency_of_an_ideal_solar_cell_0.5_μm_thick_by_direct_absorption_percent": 8.2}, "ground_state": {"method": "r²SCAN+rVV10", "program": "dft", "energy_above_hull_meV_per_atom": 0, "magnetic_order": "none"}, "notes_on_the_results": {"notes": ["Every transition is moved up by 0.42 eV, which makes the least direct gap 2.48 eV, as in HSE06. The band gap in HSE06 is 2.28 eV, and without phonons nothing is absorbed between the two.", "The transition across r²SCAN+rVV10's least direct gap, at a point near k = (0.58, 0, −0.46), is forbidden or nearly so: its Kane energy 2|p|²/m is under 0.01 eV. The first transition at that point whose mean Kane energy is 1 eV or more lies 0.26 eV higher.", "Some polarisation reaches 1 per μm at 2.64 eV, and at 2.83 eV all of them do, a spread of 0.19 eV. The first polarisation lies at 34° from a and the last along b, 90° apart.", "Up to 9 eV, the mean ε₂, smoothed by 0.1 eV, has peaks of 6.5 at 3.8 eV, 4.3 at 5.2 eV and 3.9 at 7.0 eV.", "The mean index rises by 0.3638 from 656 to 486 nm, for an Abbe number of 3.9, which doesn't count, since the crystal absorbs at or near those wavelengths.", "Sunlight (AM1.5G) offers 9.3 mA/cm² above the band gap of 2.28 eV, of which a film 500 nm thick on a mirror, with no reflection at its front, absorbs 4.6 by direct transitions. With only the radiative loss of a perfect absorber with that gap, a film's efficiency would be 8.2%."]}, "run_times": {"this_property": ["HSE06 single point with band energies (12 atoms, 30 k-points, bands at 7 k-points): 36 s on 16 vCPUs (Intel Xeon).", "r²SCAN+rVV10 single point with independent-particle optics (12 atoms, 45 k-points, 119 bands, k·p interpolation between the k-points): 2.3 min on 4 vCPUs (Intel Xeon).", "r²SCAN+rVV10 single point with independent-particle optics (12 atoms, 45 k-points, 1 k-point for the optics, 24 empty bands): 90 s on 4 vCPUs (Intel Xeon).", "Together these used 25 vCPU-minutes."]}}